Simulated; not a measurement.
{"formula": "CsHoCdTe3", "space_group": "Cmcm", "property": "point defect", "of": {"defect": "Cs vacancy"}, "method": {"name": "DD-RSH-CAM supercell at one k-point, with the atoms held where r²SCAN+rVV10 left them after a search in PBEsol, and corrected for its size", "program": "VASP 6.6.1, with our DFT code for the band gap and the permittivities, and pydefect 0.10.1 for the correction"}, "notes": ["Charges from +1 to −1 were calculated, in a supercell of 48 atoms whose images lie 10.7 Å apart. There, at one mean-value k-point, away from Γ, VASP relaxed five defect structures with PBEsol, and then, with r²SCAN+rVV10, the best at each charge that the defect held. A relaxation stops, often at its first step in the second functional, once it is predicted to gain under 4 meV more in the first or 8 meV in the second, and that gain is counted. One that runs out of steps may have up to 50 meV left. The size correction (after Kumagai and Oba) uses a static permittivity of 7.3 to 14.3 by axis.", "A shallow level's depth isn't the hybrid's own, since the model takes its mass and permittivity from the study in r²SCAN.", "The remaining notes are on the crystal's structure and ground state.", "Ho is calculated as trivalent, with its 4f electrons held in the core, so their moment and levels are left out. Its PAW file is pslibrary's, regenerated with an added f projector that was set by agreement with VASP.", "The gap in r²SCAN+rVV10 is typically 20 to 30% too narrow, by our tests.", "With spin–orbit coupling a gap in r²SCAN+rVV10 is usually too narrow, so it needn't be nearer the real one than the gap without.", "The ground state's values with spin–orbit coupling are our DFT code's without it, plus the changes that VASP finds in r²SCAN, since our DFT code can't add it with our PAW files that hold 4f electrons in the core."], "caution": "Some of these results are doubtful; see the notes after them.", "values": {"host_band_gap_eV": 2.55, "stable_charges": [0, -1], "transition_levels": [{"charges": "0/-1", "above_valence_band_eV": 0.05, "below_conduction_band_eV": 2.5, "kind": "shallow acceptor"}]}, "structure": {"cell": {"a": 4.476, "b": 16.729, "c": 11.731}, "sites": [["Cs", "4c", 0, 0.2512, 0.25], ["Ho", "4a", 0, 0, 0], ["Cd", "4c", 0, 0.5414, 0.25], ["Te", "4c", 0, 0.936, 0.25], ["Te", "8f", 0, 0.3758, 0.5442]], "relaxed_in": "r²SCAN+rVV10", "starting_structure": "a measured one from the Crystallography Open Database"}, "ground_state": {"method": "r²SCAN+rVV10", "program": "our DFT code", "energy_above_hull_meV_per_atom": 0, "magnetic_order_without_4f_moments": "none"}, "notes_on_the_results": {"notes": ["VASP then ran DD-RSH-CAM on two of the defect's structures and on the perfect cell, with the atoms held. Those are the states that were stable in r²SCAN or might become so, and the hybrid hasn't tested any other charge. The valence-band top is the perfect cell's highest level, moved by r²SCAN's step from its k-point to the true top, and the gap of 2.5 eV is DD-RSH-CAM's by our DFT code. These values leave out spin–orbit coupling, which narrows the ground state's gap by 0.25 eV. The 4f electrons of Ho are held in the core, so any band edge, level or trapping that they would bring is left out. DD-RSH-CAM's share of exact exchange falls from 100% at short range to 16% at long range, which is the inverse of the crystal's electronic permittivity, and is half way between at 0.4 Å.", "As the Fermi level rises through the gap, the defect's charge goes from 0 to −1. (0/−1) is shallow: no deeper state of its hole was found, and a hydrogen-like model with a calculated band mass of 0.43 free-electron masses binds it by roughly 0.046 eV. No positive state was found to be stable in the gap.", "Counting from the valence-band top, the study from r²SCAN+rVV10's energies, in HSE06's gap of 2.2 eV, has (0/−1) shallow, about 0.046 eV from the valence-band top by a hydrogen-like model.", "At a charge of −1, its 8 nearest Te (at first 3.82 to 4.03 Å away) move by under 0.05 Å on average, its 2 nearest Cd (at first 4.16 Å away) move about 0.05 Å inwards, and its 2 nearest Cs (at first 4.48 Å away) move about 0.15 Å inwards.", "In DD-RSH-CAM some of the charge is in a band at a charge of 0, so that state is left out.", "These further numbers aren't settled. A state at a charge of 0 isn't counted, since some of the charge is in a band. If it is counted, then by DD-RSH-CAM's own states, at 0 and −1, (0/−1) lies 0.24 eV above the valence-band top. The energy of so spread a hole depends on the cell. At its one k-point, the perfect crystal's highest filled level lies 0.16 eV below the valence-band top, and the hole gains up to 0.24 eV by exchange with itself.", "The remaining notes are on the crystal's structure and ground state.", "The ground state's band edges weren't searched for again with spin–orbit coupling, so its gap with that may be too wide."], "on_the_method": {"known_error": "This sort of defect wasn't checked systematically, but donors' levels deeper than 0.1 eV were 0.4 eV from measured ones on average, and anion vacancies' 0.2 eV."}}, "run_times": {"this_property": ["Our DFT code, r²SCAN DFPT permittivity and Born charges with their ground state (12 atoms, 48 k-points, 256-point k-mesh for the field's response in a reduced basis): 4.9 min on 16 vCPUs (AMD EPYC).", "Our DFT code, RPA@r²SCAN dielectric matrix at one q-point with its ground state (12 atoms, 3 k-points, 1,832 empty bands, 150 eV screening cutoff): 94 s on 16 vCPUs (Intel Xeon).", "Our DFT code, DD-RSH-CAM single point (12 atoms, 24 k-points): 2.3 min on 16 vCPUs (Intel Xeon).", "Our DFT code, DD-RSH-CAM's screened stand-in single point with band energies (12 atoms, 24 k-points, bands at 1 k-point): 4.4 min on 16 vCPUs (Intel Xeon).", "Our DFT code, r²SCAN single point, 2 runs (12 atoms): 14 s (24 k-points) and 29 s (120 k-points) on 4 vCPUs (Intel Xeon).", "Our DFT code, r²SCAN single point with band energies (12 atoms, 24 k-points, bands at 48 k-points): 6 s on 16 vCPUs (AMD EPYC).", "Our DFT code, r²SCAN single point with band energies, 2 runs (12 atoms): 20 s (24 k-points, bands at 8 k-points) and 31 s (81 k-points, bands at 4 k-points) on 4 vCPUs (Intel Xeon).", "Our DFT code, HSE06 single point with band energies (12 atoms, 24 k-points, bands at 1 k-point): 2.5 min on 16 vCPUs (AMD EPYC).", "Our DFT code, r²SCAN DFPT Γ-point phonons, permittivity and Born charges with their ground state (12 atoms, 48 k-points, 256-point k-mesh for the field's response in a reduced basis): 9.7 min on 16 vCPUs (AMD EPYC).", "pydefect, finite-size charge corrections, 6 runs: 2 to 3 s each on 4 vCPUs, summing to 13 s.", "Its runs, timed or not, include those on the perfect crystal, and the semilocal search for the defect's structures."]}}